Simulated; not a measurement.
{"what": "The passage of one Ti atom through monolayer h-BN with a Stone–Wales defect.", "series": ["Metals through monolayer h-BN with a Stone–Wales defect (the metal changes)", "Ti through openings in monolayer h-BN (the opening changes)", "Ti through sheets with a Stone–Wales defect (the sheet changes)"], "method": "Plane-wave PAW DFT in our DFT code, with a smooth cutoff about 510 eV, Gaussian smearing of 0.01 eV, a dipole correction and a search for lower electronic states at each minimum and top. Structures, and every value that names no other method, are from r²SCAN+rVV10 on Γ alone, at its own lattice constant. The values of HSE06+rVV10, rev-vdW-DF2, RPBE are single points at those structures, and not their own minima or saddles. HSE06's rVV10 has our DFT code's own fitted damping. RPBE has no dispersion. The periodic cell is neutral, with one guest, and the sheet free-standing, with no substrate, metal film or field. Energies are static, with no zero-point or thermal terms, and with collinear spin and no spin–orbit coupling.", "search": "The learned potential PET-MAD-S 1.6 proposed the structures: it dropped the atom on up to ten spots of each face (or of one, where they're alike) and put it at 16 random places in the sheet, all within 2.5 Å of the defect's middle, and relaxed 15 ways through, of which 3 had their minima relaxed in DFT. The minima and tops given here were then relaxed in r²SCAN+rVV10, with every atom free and the cell fixed, the tops by a climbing elastic band. The atom was also dropped into the widest channel in r²SCAN+rVV10 itself. The path is the lowest over all those hops, which may be joined through copies by symmetry. Hops that looked far lower than the highest weren't climbed. No path was tried on which the atom stays behind in place of one of the sheet's, so a lower route may exist.", "lab_check": "The barriers are unchecked, as we found no measured one for a metal's passage through a known opening. Against related measurements, mostly on supported sheets or bulk crystals, r²SCAN+rVV10 missed two of our marks. Taking a top under the free atom's energy plus 0.3 eV as passable, it gave 4 of 5 reported outcomes (3 of them inferred with DFT's help), but not the only one that was blocked, Au at bilayer silica. For K on graphene it gave a binding 46% (0.46 eV) stronger, and a height just over 7% lower, than those on graphite, against marks of 25% and 7%. It met our marks on 6 bond lengths in graphene's holes (1.2% off on average; 4 are EXAFS fits of N-doped carbon powders) and on adatoms' sites and magnetism (5 of 6 right, but not Co's site).", "known_errors": "The search can miss a lower path or minimum. A second one, with other random starts and twice the effort, moved 5 of 58 random cases' barriers by over 0.1 eV: one down by 0.4 eV (53%), and four up by 8 to 14%. Another learned potential led DFT to a barrier over 0.1 eV lower in 2 of 27 (by 4 to 5%), and to such a deeper minimum in 1 of 28 (by 7% of its binding). Cells about twice as large moved 10 barriers by 0.05 eV on average (1.5% of their mean, but 45% of the smallest), and their binding energies by up to 7%, though the cases that depend most on the k-mesh weren't among them. In 4 cases VASP, on the same structures, differed by up to 0.02 eV in the barrier (at most 8%) and up to 0.13 eV in the binding energy (29% of that one).", "definitions": "A minimum counts if the guest has pulled none of the sheet's atoms from its place and lies within 3.3 Å of the defect's axis, or else only where no other was found. A landing is the lowest such one that an atom dropped from that side relaxed into, which can lie within the sheet, or at which the proposed paths stopped at over 0.5 Å from the middle on that side, if the way from there has the same top. A barrier is the path's top over that landing, so it leaves out the energy to get away again afterwards. The binding energy is the free atom's and the empty sheet's, less that of the deepest minimum that counts, which needn't lie on the path. A height is over the sheet's middle plane, as that lies about the atom. The solid metal is hcp Ti.", "empty_sheet": {"cell": "B36N36", "unstrained_lattice_constant_A": 2.499, "faces_are_alike": false, "widest_straight_channel_radius_to_the_nuclei_A": 1.52, "buckling_A": 1.64, "cell_moment_muB": {"r²SCAN+rVV10": 0.0, "HSE06+rVV10": 0.0, "rev-vdW-DF2": 0.0, "RPBE": 0.0}, "highest_filled_and_lowest_empty_level_from_the_upper_vacuum_eV": {"r²SCAN+rVV10": [-5.66, -1.74], "HSE06+rVV10": [-6.22, -1.52]}, "about": "This is the lowest form that was found from starts near the plain cut. One whose atoms have hopped to other sites could be lower.", "largest_move_as_the_opening_relaxed_A": 0.89}, "free_atom_moment_muB": {"r²SCAN+rVV10": 4.0, "HSE06+rVV10": 2.0, "rev-vdW-DF2": 3.47, "RPBE": 3.67}, "outcome": "In the atom's deepest minimum the rotated bond has turned back, so the defect is gone, which gains the sheet alone 7.2 eV in r²SCAN+rVV10. The lowest path that was found goes by way of that healed sheet, so its top is no barrier for passing through the defect, and neither that nor a binding energy is given.", "landing_from_above": {"height_A": 1.7, "nearest_neighbours_A": {"N": [2.18, 2.25, 2.4], "B": [2.19, 2.37, 2.42]}, "guest_hirshfeld_moment_muB": 1.89, "guest_bader_charge_e": 0.92, "largest_move_of_a_sheet_atom_A": 0.39, "cell_moment_muB": {"r²SCAN+rVV10": 2.0, "HSE06+rVV10": 2.0, "rev-vdW-DF2": 2.0, "RPBE": 2.0}, "highest_filled_and_lowest_empty_level_from_the_upper_vacuum_eV": {"r²SCAN+rVV10": [-3.42, -2.61], "HSE06+rVV10": [-3.79, -2.31]}}, "landing_from_below": {"height_A": -1.7, "nearest_neighbours_A": {"N": [2.18, 2.25, 2.4], "B": [2.19, 2.37, 2.42]}, "guest_hirshfeld_moment_muB": 1.89, "guest_bader_charge_e": 0.91, "largest_move_of_a_sheet_atom_A": 1.53, "cell_moment_muB": {"r²SCAN+rVV10": 2.0, "HSE06+rVV10": 2.0, "rev-vdW-DF2": 2.0, "RPBE": 2.0}, "highest_filled_and_lowest_empty_level_from_the_upper_vacuum_eV": {"r²SCAN+rVV10": [-3.8, -2.98], "HSE06+rVV10": [-4.08, -2.6]}}, "deepest_minimum": {"height_A": -2.05, "nearest_neighbours_A": {"N": [2.49, 2.49, 2.49], "B": [2.51, 2.51, 2.51]}, "guest_hirshfeld_moment_muB": 3.23, "guest_bader_charge_e": 0.37, "sheet_bonds_opened": ["B–B from 1.69 to 2.51 Å", "N–N from 1.45 to 2.50 Å"], "sheet_bonds_made": ["B–N from 2.47 to 1.45 Å", "B–N from 2.64 to 1.45 Å"], "largest_move_of_a_sheet_atom_A": 1.05, "cell_moment_muB": {"r²SCAN+rVV10": 4.0, "HSE06+rVV10": 4.0, "rev-vdW-DF2": 4.0, "RPBE": 4.0}, "highest_filled_and_lowest_empty_level_from_the_upper_vacuum_eV": {"r²SCAN+rVV10": [-2.76, -1.33], "HSE06+rVV10": [-2.99, -1.3]}}, "top_of_the_path": {"height_A": -1.94, "nearest_neighbours_A": {"B": [2.28, 2.6], "N": [2.32, 2.44]}, "guest_hirshfeld_moment_muB": 3.02, "guest_bader_charge_e": 0.52, "largest_move_of_a_sheet_atom_A": 1.18, "cell_moment_muB": {"r²SCAN+rVV10": 4.0, "HSE06+rVV10": 4.0, "rev-vdW-DF2": 4.0, "RPBE": 4.0}, "highest_filled_and_lowest_empty_level_from_the_upper_vacuum_eV": {"r²SCAN+rVV10": [-3.11, -2.49], "HSE06+rVV10": [-3.43, -2.26]}, "energy_of_bending_the_sheet_alone_eV": 0.53}, "path": {"about": "From above to below, in r²SCAN+rVV10. Energies count from the landing from above, and the images' include the smearing's entropy.", "steps": [{"minimum_eV": 0.0, "height_A": 1.7, "nearest_neighbours_A": {"N": [2.18, 2.25, 2.4], "B": [2.19, 2.37, 2.42]}}, {"hop": "climbed", "top_eV": 0.2, "images_height_A": [1.7, 2.01, 2.12, 2.09, 1.94], "images_eV": [0.0, 0.13, 0.2, 0.12, 0.05], "images_cell_moment_muB": [2.0, 4.0, 4.0, 4.0, 4.0]}, {"minimum_eV": 0.05, "height_A": 1.94, "nearest_neighbours_A": {"B": [2.41, 2.52, 2.61], "N": [2.42, 2.53]}}, {"hop": "climbed", "top_eV": 0.28, "images_height_A": [1.94, 2.19, 1.7, 1.72, 1.61, 1.71, 1.79, 1.8, 2.05], "images_eV": [0.05, 0.17, 0.02, 0.1, 0.28, -2.01, -1.76, -5.15, -6.67], "images_cell_moment_muB": [4.0, 4.0, 2.0, 2.0, 2.0, 2.0, 2.0, 4.0, 4.0], "its_dips_relaxed": [{"minimum_eV": 0.0, "height_A": 1.7, "nearest_neighbours_A": {"N": [2.18, 2.25, 2.4], "B": [2.19, 2.37, 2.42]}}, {"minimum_eV": -2.09, "height_A": 1.76, "nearest_neighbours_A": {"N": [1.94, 2.14], "B": [2.15, 2.58]}}]}, {"minimum_eV": -6.67, "height_A": 2.05, "nearest_neighbours_A": {"N": [2.49, 2.49, 2.49], "B": [2.51, 2.51, 2.51]}}, {"hop": "climbed", "top_eV": -2.01, "images_height_A": [2.05, 2.25, 2.06, 1.93, 1.77, 0.34, -0.82, -1.1, -1.21], "images_eV": [-6.67, -6.52, -6.66, -5.83, -2.74, -2.01, -3.17, -3.51, -3.64], "images_cell_moment_muB": [4.0, 4.0, 4.0, 4.0, 2.0, 2.0, 2.0, 2.0, 2.0], "its_dips_relaxed": [{"minimum_eV": -6.67, "height_A": 2.04, "nearest_neighbours_A": {"N": [2.48, 2.48, 2.49], "B": [2.51, 2.51, 2.51]}}]}, {"minimum_eV": -3.64, "height_A": -1.21, "nearest_neighbours_A": {"N": [1.9, 1.9, 2.16], "B": [2.04]}}, {"hop": "not climbed, as it looked far lower than the highest"}, {"minimum_eV": -6.67, "height_A": -2.05, "nearest_neighbours_A": {"N": [2.49, 2.49, 2.49], "B": [2.51, 2.51, 2.51]}}, {"hop": "not climbed, as it looked far lower than the highest"}, {"minimum_eV": -6.67, "height_A": -2.05, "nearest_neighbours_A": {"N": [2.49, 2.49, 2.49], "B": [2.51, 2.51, 2.51]}}, {"hop": "climbed", "top_eV": 0.36, "images_height_A": [-2.05, -1.71, -0.83, -1.32, -1.13, -1.58, -1.94, -2.17, -1.98], "images_eV": [-6.67, -1.97, -3.01, -2.69, -2.49, -0.23, 0.36, 0.31, 0.06], "images_cell_moment_muB": [4.0, 2.0, 2.0, 2.0, 2.0, 2.0, 4.0, 4.0, 4.0], "its_dips_relaxed": [{"minimum_eV": -3.04, "height_A": -0.75, "nearest_neighbours_A": {"N": [1.91, 1.92, 2.28], "B": [2.35, 2.43, 2.46]}}]}, {"minimum_eV": 0.06, "height_A": -1.98, "nearest_neighbours_A": {"N": [2.38], "B": [2.39, 2.51, 2.64]}}, {"hop": "climbed", "top_eV": 0.36, "images_height_A": [-1.98, -1.9, -1.8, -1.83, -2.04, -1.7], "images_eV": [0.06, 0.19, 0.36, 0.22, 0.09, 0.0], "images_cell_moment_muB": [4.0, 4.0, 4.0, 4.0, 4.0, 2.0]}, {"minimum_eV": 0.0, "height_A": -1.7, "nearest_neighbours_A": {"N": [2.18, 2.25, 2.4], "B": [2.19, 2.37, 2.42]}}], "crosses_this_far_from_the_axis_A": 0.8, "higher_paths_tops_eV": [0.48, 0.5, 1.28]}, "structures": {"about": "Cartesian positions in Å, from r²SCAN+rVV10, of the guest and of 24 of the sheet's atoms about its way.", "cell": [[14.996, 0.0, 0.0], [-7.498, 12.987, 0.0], [0.0, 0.0, 14.0]], "empty": ["B -0.38 -0.44 -0.41", "N 0.29 0.62 0.12", "B -1.72 2.45 0.18", "N -0.36 1.90 0.38", "N -1.79 3.93 0.28", "B 1.82 -3.98 -0.34", "B 0.43 -1.92 -0.59", "N 1.75 -2.51 -0.36", "B 1.76 0.66 0.34", "N 2.94 -0.26 0.14", "B 0.75 2.72 0.72", "N 1.98 1.99 0.79", "N 0.67 4.13 0.76", "B 2.96 -1.73 -0.09", "B 4.28 0.40 0.23", "B 3.22 2.64 0.67", "N -4.33 -0.40 -0.32", "N -3.21 -2.63 -0.62", "B -3.01 0.27 -0.32", "N -1.82 -0.55 -0.58", "N -2.97 1.72 -0.06", "B -0.67 -4.13 -0.63", "B -1.95 -1.98 -0.74", "N -0.71 -2.74 -0.86"], "landing_from_above": ["Ti -0.69 -1.20 1.21", "B -0.27 -0.37 -0.77", "N 0.25 0.52 0.26", "B -1.73 2.43 0.19", "N -0.38 1.86 0.44", "N -1.80 3.92 0.27", "B 1.83 -3.95 -0.32", "B 0.46 -1.83 -0.76", "N 1.77 -2.49 -0.41", "B 1.76 0.62 0.37", "N 2.95 -0.27 0.14", "B 0.73 2.69 0.68", "N 1.97 1.97 0.74", "N 0.66 4.10 0.69", "B 2.98 -1.73 -0.12", "B 4.29 0.40 0.21", "B 3.21 2.62 0.61", "N -4.33 -0.40 -0.33", "N -3.22 -2.63 -0.59", "B -3.01 0.27 -0.34", "N -1.80 -0.53 -0.64", "N -2.98 1.71 -0.08", "B -0.67 -4.10 -0.46", "B -1.97 -1.97 -0.69", "N -0.72 -2.69 -0.67"], "landing_from_below": ["Ti -0.69 -1.20 -1.21", "B -0.27 -0.37 0.78", "N 0.25 0.52 -0.25", "B -1.73 2.43 -0.19", "N -0.38 1.86 -0.43", "N -1.80 3.92 -0.27", "B 1.83 -3.95 0.32", "B 0.46 -1.83 0.76", "N 1.77 -2.49 0.41", "B 1.76 0.62 -0.37", "N 2.95 -0.27 -0.14", "B 0.73 2.69 -0.68", "N 1.97 1.97 -0.73", "N 0.66 4.10 -0.69", "B 2.98 -1.73 0.12", "B 4.29 0.40 -0.21", "B 3.21 2.62 -0.61", "N -4.33 -0.40 0.33", "N -3.22 -2.63 0.59", "B -3.01 0.27 0.34", "N -1.80 -0.53 0.64", "N -2.98 1.72 0.08", "B -0.67 -4.10 0.46", "B -1.97 -1.97 0.69", "N -0.72 -2.69 0.67"], "deepest_minimum": ["Ti 0.63 1.08 -2.07", "B -0.64 0.35 -0.03", "N 0.62 -0.36 -0.04", "B -1.88 2.53 -0.03", "N -0.62 1.80 -0.04", "N -1.88 3.97 -0.01", "B 1.88 -3.97 -0.01", "B 0.62 -1.81 -0.03", "N 1.88 -2.53 -0.01", "B 1.89 0.35 -0.03", "N 3.14 -0.37 0.02", "B 0.62 2.55 -0.03", "N 1.87 1.80 -0.04", "N 0.62 3.98 0.02", "B 3.13 -1.81 0.01", "B 4.38 0.36 0.01", "B 3.13 2.53 -0.03", "N -4.38 -0.36 0.02", "N -3.13 -2.53 0.02", "B -3.13 0.36 0.01", "N -1.89 -0.37 0.02", "N -3.13 1.80 -0.01", "B -0.63 -3.97 -0.01", "B -1.88 -1.81 0.01", "N -0.63 -2.53 -0.01"], "top_of_the_path": ["Ti -0.23 -0.16 -1.47", "B -0.44 -0.58 0.77", "N 0.28 0.61 0.66", "B -1.74 2.45 0.39", "N -0.35 1.91 0.54", "N -1.79 3.93 0.26", "B 1.82 -3.98 0.02", "B 0.40 -1.95 0.31", "N 1.75 -2.54 0.27", "B 1.78 0.66 0.50", "N 2.96 -0.27 0.42", "B 0.77 2.75 0.37", "N 2.00 2.04 0.40", "N 0.69 4.12 0.13", "B 2.98 -1.75 0.33", "B 4.29 0.40 0.26", "B 3.23 2.66 0.13", "N -4.34 -0.41 0.05", "N -3.19 -2.59 -0.43", "B -3.05 0.25 0.25", "N -1.85 -0.61 0.31", "N -3.00 1.71 0.34", "B -0.64 -4.08 -0.45", "B -1.96 -1.97 -0.17", "N -0.71 -2.68 -0.26"]}, "run_times": ["relaxation with r²SCAN+rVV10 in our DFT code (2 atoms): 4 s on 8 vCPUs (AMD EPYC).", "starting structures, relaxed by the learned potential PET-MAD-S 1.6 (72 atoms): 128 s on 4 vCPUs (AMD EPYC).", "r²SCAN+rVV10 relaxations in our DFT code, with searches for lower electronic states, 35 runs (72 to 73 atoms): 30 to 684 s each on 16 vCPUs (AMD EPYC, Intel Xeon).", "a search for resting places and paths, by the learned potential PET-MAD-S 1.6 (73 atoms): 5,388 s on 8 vCPUs (AMD EPYC).", "r²SCAN+rVV10 climbing elastic band in our DFT code, with a search for lower electronic states at its top, 11 runs (73 atoms): 771 to 3,006 s each on 16 vCPUs (AMD EPYC).", "single points in our DFT code, with searches for lower electronic states, by r²SCAN+rVV10, rev-vdW-DF2, RPBE, 6 runs (1 to 73 atoms): 46 to 505 s each on 16 vCPUs (AMD EPYC, Intel Xeon).", "HSE06+rVV10 single point in our DFT code, started from r²SCAN+rVV10's, with searches for lower electronic states, 5 runs (72 to 73 atoms): 19 to 25 s each on one H200.", "single points in our DFT code, with searches for lower electronic states, by r²SCAN+rVV10 (72 atoms): 35 s on 16 vCPUs (AMD EPYC).", "HSE06+rVV10 single point in our DFT code, started from r²SCAN+rVV10's, with searches for lower electronic states (1 atoms): 19 s on one H100.", "r²SCAN+rVV10 single points of the free atom in our DFT code, from 2 starts of its spin, with searches for lower electronic states (1 atoms): 123 s on 8 vCPUs (AMD EPYC).", "rev-vdW-DF2 single points of the free atom in our DFT code, from 2 starts of its spin, with searches for lower electronic states (1 atoms): 105 s on 8 vCPUs (Intel Xeon).", "RPBE single points of the free atom in our DFT code, from 2 starts of its spin, with searches for lower electronic states (1 atoms): 50 s on 8 vCPUs (AMD EPYC).", "HSE06+rVV10 single points of the free atom in our DFT code, from 2 starts of its spin, with searches for lower electronic states (1 atoms): 210 s on 8 vCPUs (AMD EPYC).", "r²SCAN+rVV10 relaxation of the solid metal in our DFT code (2 atoms): 12 s on 8 vCPUs (AMD EPYC)."]}